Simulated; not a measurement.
{"formula": "CsTi2Cl7", "space_group": "P2/c", "property": "lattice thermal conductivity", "of": {"temperature_K": 300}, "method": {"name": "the phonons' Boltzmann equation with three-phonon, four-phonon and isotope scattering but none by spins, and wave-like tunnelling between branches, on forces from r²SCAN+U+rVV10", "program": "The DFT code, phono3py 4.13 and FourPhonon 1.3, with our own scripts for the force constants", "known_error": "In our test of r²SCAN near 300 K on 44 crystals that are bonded in three dimensions, it lay typically 13% above single crystals' measured values and 50% above polycrystals', and one in ten was off by a factor of 2. None of those was a metal or a magnet, or held hydrogen."}, "notes": ["The conductivity is a mean over directions, for the perfect lattice as it is at 0 K, whether or not that survives to this temperature.", "The force constants were fitted to the forces in 36 randomly displaced supercells, with Born charges found by perturbation theory with PBEsol+U, on the crystal as relaxed in that, with a U of 4 eV on Ti.", "The forces are those of the antiferromagnetic state that was calculated, at 0 K. Heat that the spins carry is left out, and so is their scattering of phonons. That scattering would lower the lattice's part, above all where the spins are disordered. In our test at 300 K, MnF₂, MnO and MnTe, and NiO and Fe₂O₃ with a U, came out at 0.7 to 1.4 times their measured conductivities, but Cr₂O₃ at 3.4 times.", "The strongest bonds set the cubic forces' share, which says little of a loosely held atom.", "The carriers' medians are weighted by the heat that each mode carries, and that of the free path needn't be the product of the other two. These medians follow whichever modes still carry the heat, so more scattering can raise them.", "Branches are counted from the lowest at each wavevector.", "The phonons' mesh has 315 wavevectors, and a listed mode's share of the heat is that of all its equivalent wavevectors together. The modes nearest Γ also stand for the longer waves that the mesh misses, so their shares, and those of the lowest frequencies, depend on the mesh.", "Tunnelling between branches is in the conductivity, and is left out of the shares of the heat and of the medians.", "An element's sites are numbered in the order in which the structure lists them.", "The heat capacity and the diffusivity too are the vibrations' alone.", "Wavevectors q are in the reciprocal axes of the conventional cell.", "The remaining notes are on the crystal's structure and ground state.", "In our tests on five chlorides and bromides, the gap in r²SCAN with a U was up to 1.5 eV too narrow.", "r²SCAN+U+rVV10 can choose the wrong magnetic order, or give one to a crystal that really has none.", "A U can give moments to a compound with one d electron that really has none, as it does the metal SrVO₃, and VO₂, whose ions really pair."], "values": {"conductivity_W_per_m_K": 0.97, "conductivity_by_axis_W_per_m_K": {"a": 0.63, "b": 1.2, "c": 1.1}, "isotopically_pure_conductivity_W_per_m_K": 0.98, "conductivity_in_100_nm_grains_W_per_m_K": 0.8, "conductivity_by_axis_within_one_100_nm_grain_W_per_m_K": {"a": 0.52, "b": 0.97, "c": 0.93}, "frequency_below_which_heat_is_carried_in_100_nm_grains_cm-1": {"50%": 38, "90%": 230}, "percent_of_heat_by_the_lowest_three_branches_in_100_nm_grains": 57, "lattice_thermal_diffusivity_mm2_per_s": 0.65, "isochoric_heat_capacity_MJ_per_m3_K": 1.49, "heat_carriers": {"median_free_path_nm": 13, "median_speed_km_per_s": 1.8, "median_lifetime_ps": 7.5, "percent_of_heat_capacity_that_carries_half_the_heat": 0.83}, "frequency_below_which_heat_is_carried_cm-1": {"50%": 31, "90%": 170}, "percent_of_heat_by_frequency_cm-1": {"0 to 50": 72, "50 to 100": 10, "100 to 150": 6, "150 to 200": 3, "200 to 250": 1, "250 to 300": 3, "over 300": 5}, "percent_of_heat_by_branch": {"1": 18, "2": 22, "3": 25, "4": 3, "5": 3, "6": 1, "7 to 60": 28}, "modes_that_carry_the_most_heat": [{"branch": 3, "at": "q = (0, 1/9, 0)", "equivalent_wavevectors": 2, "frequency_cm-1": 23, "speed_km_per_s": 3.7, "lifetime_ps": 30, "percent_of_heat": 4.7}, {"branch": 3, "at": "q = (0, 0, 1/5)", "equivalent_wavevectors": 2, "frequency_cm-1": 21, "speed_km_per_s": 3.6, "lifetime_ps": 32, "percent_of_heat": 4.2}, {"branch": 3, "at": "q = (0, 1/9, 1/5)", "equivalent_wavevectors": 4, "frequency_cm-1": 30, "speed_km_per_s": 3.4, "lifetime_ps": 14, "percent_of_heat": 3.0}, {"branch": 2, "at": "q = (0, 1/9, 1/5)", "equivalent_wavevectors": 4, "frequency_cm-1": 18, "speed_km_per_s": 2.1, "lifetime_ps": 27, "percent_of_heat": 2.4}, {"branch": 3, "at": "q = (1/7, 1/9, 0)", "equivalent_wavevectors": 4, "frequency_cm-1": 31, "speed_km_per_s": 3.4, "lifetime_ps": 9.5, "percent_of_heat": 2.2}, {"branch": 3, "at": "q = (1/7, 0, 0)", "equivalent_wavevectors": 2, "frequency_cm-1": 20, "speed_km_per_s": 2.9, "lifetime_ps": 19, "percent_of_heat": 2.1}, {"branch": 2, "at": "q = (0, 0, 1/5)", "equivalent_wavevectors": 2, "frequency_cm-1": 13, "speed_km_per_s": 2.3, "lifetime_ps": 37, "percent_of_heat": 1.9}, {"branch": 2, "at": "q = (0, 1/9, 0)", "equivalent_wavevectors": 2, "frequency_cm-1": 14, "speed_km_per_s": 2.2, "lifetime_ps": 28, "percent_of_heat": 1.6}], "heat_capacity_weighted_anharmonic_linewidth_percent_of_frequency": 2.8, "cubic_forces_at_classical_thermal_displacements_percent_of_harmonic": 21, "four_phonon_percent_of_heat_carrying_phonons_scattering": 13, "tunnelling_percent_of_conductivity": 17}, "structure": {"cell": {"a": 6.916, "b": 6.232, "c": 12.014, "beta": 92.28}, "sites": [["Cs", "2e", 0, 0.1239, 0.25], ["Ti", "4g", 0.4281, 0.2593, 0.5683], ["Cl", "2f", 0.5, 0.9217, 0.25], ["Cl", "4g", 0.1356, 0.377, 0.6237], ["Cl", "4g", 0.2746, 0.0821, 0.9972], ["Cl", "4g", 0.383, 0.4245, 0.3822]], "relaxed_in": "r²SCAN+U+rVV10 (U = 1.4 eV on Ti)", "starting_structure": "a measured one from the Crystallography Open Database"}, "ground_state": {"method": "r²SCAN+U+rVV10", "program": "dft", "energy_above_hull_meV_per_atom": 0, "magnetic_order": "antiferromagnetic", "kind_of_order_is_decided_in_this_method": false}, "notes_on_the_results": {"notes": ["The conductivity would be 13% higher without four-phonon scattering, and unchanged in the relaxation-time approximation.", "Our own correction for the longest sound waves, which phono3py's mesh samples poorly, gives 12% of the conductivity.", "The grains' walls are taken to scatter every phonon. The conductivity in grains includes 0.17 W/(m K) of tunnelling, which was calculated again with the walls' scattering added to the modes' widths. The values by axis within one grain include tunnelling.", "Tunnelling isn't calculated again for the mean values without four-phonon scattering and with one isotope of each element, but is held at 0.17 W/(m K).", "By the fitted force constants, the lowest optical mode at Γ is 45 cm⁻¹, moving the atoms mostly along b, with 90% of its kinetic energy on Cs; and the lowest mode of the waves that double the cell, at q = (0, 0, 1/2), is 28 cm⁻¹, moving the atoms mostly along a, with 48% of its kinetic energy on Cl (15% on Cl2 and 14% on Cl4), 35% on Cs and 17% on Ti. Under 40 cm⁻¹ the fit can be off by tens of cm⁻¹, and can hide a weak instability. A mode can be low because its atoms are heavy, so these shares needn't show which atom is held most loosely.", "A separate calculation of its harmonic spectrum, by frozen waves, found no imaginary mode at its own wavevectors."]}, "run_times": {"this_property": ["Drawing of randomly displaced supercells: 2 s on 4 vCPUs (Intel Xeon).", "r²SCAN+U+rVV10 single point, 40 runs (spin-polarised): from 1.7 min (120 atoms, 4 k-points) to 10 min (200 atoms, 2×2×2 k-mesh) on 16 vCPUs (AMD EPYC), summing to 2.3 h.", "PBEsol+U single point, 3 runs (40 atoms, spin-polarised): from 13 s (12 k-points) to 41 s (36 k-points) on 16 vCPUs (AMD EPYC), summing to 70 s.", "PBEsol+U search for the lowest filling of the orbitals (40 atoms, 4 k-points, spin-polarised, light settings): 2.8 min on 4 vCPUs (AMD EPYC).", "PBEsol+U relaxation (40 atoms, 12 k-points, spin-polarised, 6 steps): 28 s on 16 vCPUs (AMD EPYC).", "PBEsol+U single point with band energies, 2 runs (40 atoms, 36 k-points, spin-polarised): 64 s (bands at 51 k-points) and 82 s (bands at 44 k-points) on 16 vCPUs (AMD EPYC).", "PBEsol+U DFPT permittivity and Born charges with their ground state (40 atoms, 18 k-points, further k-points of its own for the field's response, spin-polarised): 13 min on 16 vCPUs (AMD EPYC).", "phono3py and FourPhonon, phonon Boltzmann transport with three-phonon scattering and randomly sampled four-phonon processes, after a fit of force constants to given forces (20 atoms, 315 three-phonon q-points): 5.2 min on 16 vCPUs (AMD EPYC).", "Together these used 42 vCPU-hours."]}}